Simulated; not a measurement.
{"formula": "AgTi3Se6", "space_group": "R-3", "property": "plasma frequency and Fermi velocity", "method": {"name": "r²SCAN", "program": "The DFT code and BoltzTraP2 26.3.1", "known_error": "In our tests on 28 metals, its plasma frequencies missed the measured ones by 13% in the median and were mostly too high, most of all in the magnets Fe and FeSn, at 1.7 and 2.6 times the measured."}, "notes": ["BoltzTraP2 interpolated the bands from 455 irreducible k-points. The sums over the Fermi surface are at 300 K, without spin–orbit coupling. The plasma frequency is Drude's, unscreened. All electrons are taken to have one mean free path λ, which isn't calculated. Correlations that make electrons heavier are left out."], "caution": "The crystal's structure or ground state is in some doubt; see the notes after the results.", "structure": {"cell": {"a": 6.228, "c": 19.935}, "sites": [["Ag", "3a", 0, 0, 0], ["Ti", "3b", 0, 0, 0.5], ["Ti", "6c", 0, 0, 0.1654], ["Se", "18f", 0.001, 0.3406, 0.9095]], "relaxed_in": "r²SCAN", "starting_structure": "a calculated one from the Open Quantum Materials Database"}, "values": {"plasma_frequency_eV": 2.21, "rms_fermi_velocity_1e5_m_per_s": 3.04, "resistivity_times_mean_free_path_1e-16_ohm_m2": 32.3, "lowest_plasma_frequency_eV": 0.94, "highest_plasma_frequency_eV": 2.62, "resistivity_times_mean_free_path_along_best_axis_1e-16_ohm_m2": 23.0, "resistivity_times_mean_free_path_along_worst_axis_1e-16_ohm_m2": 169}, "ground_state": {"method": "r²SCAN", "program": "dft", "energy_above_hull_meV_per_atom": 21, "magnetic_order": "none", "kind_of_order_is_decided_in_this_method": false}, "notes_on_the_results": {"notes": ["The plasma frequency is 2.62 eV in the ab plane and 0.94 along c, with a root mean square of 2.21. On their own k-mesh, these sums have 0.45 states per eV and atom at the Fermi level.", "The resistivity times λ is 23.0 × 10⁻¹⁶ Ω m² in the ab plane and 169 along c, with a harmonic mean of 32.3.", "The remaining notes are on the crystal's structure and ground state.", "The magnetic order is undecided, since the lowest states are too close to rank with confidence."]}, "run_times": {"this_property": ["r²SCAN single point with band energies, 5 runs (10 atoms, 200 k-points): from 13 s (bands at 74 k-points) to 27 s (bands at 320 k-points) on 16 vCPUs (AMD EPYC), summing to 87 s.", "BoltzTraP2, band interpolation and Boltzmann transport, 3 runs (10 atoms, 5 bands): from 2 s (74 irreducible k-points) to 3 s (455 irreducible k-points) on 4 vCPUs (AMD EPYC), summing to 8 s.", "Together these used 24 vCPU-minutes."]}}